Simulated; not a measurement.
{"material": "amorphous Al₀.₈Ta₀.₂O₁.₇ on 4H-SiC", "family": "amorphous insulators on GaN and silicon carbide", "design": {"channel": "4H-SiC", "host": "Al", "guest": "Ta", "share": 0.2, "nitrogen": 0}, "what": "one periodic stack of amorphous Al₀.₈Ta₀.₂O₁.₇ and 4H-SiC(0001), with two interfaces", "formula": "Al32Ta8C120H24O80Si120", "method": "Quenched from the melt with the learned potential PET-MAD, and partly relaxed in r²SCAN with the channel's inner planes held. The barriers use this stack's line-up, HSE06 edges for the channel, and dielectric-dependent PBE0 edges for the vibrating glass. The channel is two mirrored halves, whose backs are capped with hydrogen and face each other across a gap.", "check_against_measurements": {"summary": "Barriers for holes were compared with 18 photoemission values from three groups, mostly of simple oxides on GaN. A change of insulator within one group's values was 0.63 eV off, against 1.03 eV for predicting no change, but among the metal oxides alone it was hardly better than predicting no change. Barriers for electrons failed the same check (1.6 eV off, no better than no change), and oxynitrides, the interface's own dipole and the other properties are unchecked.", "properties": {"barrier for holes": {"bar": "missed, with an error in a change of 0.63 eV, where 0.5 was allowed and predicting no change gives 1.03", "least_change_taken_as_resolved": "0.65 eV"}}, "failed": {"barrier for electrons": "an error in a change of 1.63 eV, against a bar of 0.50 and 1.60 for predicting no change"}}, "known_limit": "Against 12 measured cases on GaN and SiC, ten of this method's conduction edges were within about 0.8 eV, as often high as low. MgO's was about 3 eV too low, and that of an oxide of Al and Ti 1.5 eV too high. So a change in the barrier for electrons between insulators was no better than predicting none.", "caveats": ["By our own rule, a cell is partly crystallised if its cations' strongest Bragg peak is over half a perfect crystal's. Glassy ones have 0.15 to 0.4 of it, and some lie between.", "The hybrid's gaps of these glasses can miss those of real films by about 2 eV either way. Silica's is 9.9 eV against a measured 8.9 (Afanas'ev and Stesmans, 2000), and MgO's barriers on GaN are 2.3 eV for holes and 0.1 for electrons, against a measured 1.2 and 2.8 (Supardan and colleagues, 2019)."], "against_photoemission": "This very pair wasn't compared. In the check's Al₂O₃ on 4H-SiC, the insulator's conduction edge over the channel's valence edge is 0.82 eV below one group's measured value, and the barrier for holes is 0.71 eV above one group's measured value. This design may miss by another amount.", "quench_ps": 13.8, "partly_crystallised": false, "strongest_bragg_peak_of_the_cations": 0.175, "barriers_ev": {"electrons": 1.061, "holes": 2.903}, "r2scan_gap_at_one_k_point_ev": 2.538, "largest_force_left_ev_angstrom": 0.054, "structure_from_learned_potential": {"lattice_angstrom": [[9.228, 5.328, 0.0], [-9.228, 5.328, 0.0], [0.0, 0.0, 44.582]], "sites_fractional": [["Si", 0.998, 0.5003, 0.6154], ["Si", 0.1647, 0.8291, 0.6151], ["Si", 0.9951, 0.0009, 0.614], ["Si", 0.157, 0.3314, 0.6147], ["Si", 0.3308, 0.6646, 0.6122], ["Si", 0.3268, 0.1685, 0.6172], ["Si", 0.4983, 0.5007, 0.6159], ["Si", 0.6687, 0.8325, 0.6161], ["Si", 0.4941, 0.9955, 0.6145], ["Si", 0.6621, 0.331, 0.6159], ["Si", 0.8296, 0.6668, 0.6155], ["Si", 0.8288, 0.1655, 0.6127], ["C", 0.1632, 0.6646, 0.5997], ["C", 0.329, 0.9998, 0.6022], ["C", 0.1626, 0.1667, 0.6009], ["C", 0.3295, 0.496, 0.6011], ["C", 0.5007, 0.8328, 0.6008], ["C", 0.4964, 0.3323, 0.6021], ["C", 0.6646, 0.6656, 0.6009], ["C", 0.8299, 0.9997, 0.5997], ["C", 0.6608, 0.164, 0.6007], ["C", 0.83, 0.4995, 0.602], ["C", 0.9984, 0.833, 0.6017], ["C", 0.9938, 0.3339, 0.5999], ["Si", 0.1656, 0.6661, 0.5579], ["Si", 0.3324, 0.0002, 0.5589], ["Si", 0.1663, 0.1668, 0.5585], ["Si", 0.3328, 0.4988, 0.5584], ["Si", 0.5009, 0.8338, 0.5583], ["Si", 0.4992, 0.333, 0.559], ["Si", 0.6663, 0.6663, 0.5585], ["Si", 0.8326, 0.9998, 0.5579], ["Si", 0.6654, 0.1661, 0.5582], ["Si", 0.8325, 0.4999, 0.5589], ["Si", 0.9998, 0.8333, 0.5586], ["Si", 0.9991, 0.3337, 0.5579], ["C", 0.1667, 0.5, 0.5442], ["C", 0.3333, 0.8333, 0.5442], ["C", 0.1667, 1.0, 0.5442], ["C", 0.3333, 0.3333, 0.5442], ["C", 0.5, 0.6667, 0.5442], ["C", 0.5, 0.1667, 0.5442], ["C", 0.6667, 0.5, 0.5442], ["C", 0.8333, 0.8333, 0.5442], ["C", 0.6667, 1.0, 0.5442], ["C", 0.8333, 0.3333, 0.5442], ["C", 0.0, 0.6667, 0.5442], ["C", 0.0, 0.1667, 0.5442], ["Si", 0.1667, 0.5, 0.5017], ["Si", 0.3333, 0.8333, 0.5017], ["Si", 0.1667, 1.0, 0.5017], ["Si", 0.3333, 0.3333, 0.5017], ["Si", 0.5, 0.6667, 0.5017], ["Si", 0.5, 0.1667, 0.5017], ["Si", 0.6667, 0.5, 0.5017], ["Si", 0.8333, 0.8333, 0.5017], ["Si", 0.6667, 1.0, 0.5017], ["Si", 0.8333, 0.3333, 0.5017], ["Si", 0.0, 0.6667, 0.5017], ["Si", 0.0, 0.1667, 0.5017], ["C", 0.1667, 0.6667, 0.4876], ["C", 0.3333, 0.0, 0.4876], ["C", 0.1667, 0.1667, 0.4876], ["C", 0.3333, 0.5, 0.4876], ["C", 0.5, 0.8333, 0.4876], ["C", 0.5, 0.3333, 0.4876], ["C", 0.6667, 0.6667, 0.4876], ["C", 0.8333, 0.0, 0.4876], ["C", 0.6667, 0.1667, 0.4876], ["C", 0.8333, 0.5, 0.4876], ["C", 0.0, 0.8333, 0.4876], ["C", 0.0, 0.3333, 0.4876], ["Si", 0.1667, 0.6667, 0.4452], ["Si", 0.3333, 0.0, 0.4452], ["Si", 0.1667, 0.1667, 0.4452], ["Si", 0.3333, 0.5, 0.4452], ["Si", 0.5, 0.8333, 0.4452], ["Si", 0.5, 0.3333, 0.4452], ["Si", 0.6667, 0.6667, 0.4452], ["Si", 0.8333, 0.0, 0.4452], ["Si", 0.6667, 0.1667, 0.4452], ["Si", 0.8333, 0.5, 0.4452], ["Si", 0.0, 0.8333, 0.4452], ["Si", 0.0, 0.3333, 0.4452], ["C", 1.0, 0.5, 0.4313], ["C", 0.1667, 0.8333, 0.4313], ["C", 0.0, 0.0, 0.4313], ["C", 0.1667, 0.3333, 0.4313], ["C", 0.3333, 0.6667, 0.4313], ["C", 0.3333, 0.1667, 0.4313], ["C", 0.5, 0.5, 0.4313], ["C", 0.6667, 0.8333, 0.4313], ["C", 0.5, 1.0, 0.4313], ["C", 0.6667, 0.3333, 0.4313], ["C", 0.8333, 0.6667, 0.4313], ["C", 0.8333, 0.1667, 0.4313], ["Si", 1.0, 0.5, 0.3888], ["Si", 0.1667, 0.8333, 0.3888], ["Si", 0.0, 0.0, 0.3888], ["Si", 0.1667, 0.3333, 0.3888], ["Si", 0.3333, 0.6667, 0.3888], ["Si", 0.3333, 0.1667, 0.3888], ["Si", 0.5, 0.5, 0.3888], ["Si", 0.6667, 0.8333, 0.3888], ["Si", 0.5, 1.0, 0.3888], ["Si", 0.6667, 0.3333, 0.3888], ["Si", 0.8333, 0.6667, 0.3888], ["Si", 0.8333, 0.1667, 0.3888], ["C", 0.1667, 0.6667, 0.3746], ["C", 0.3333, 0.0, 0.3746], ["C", 0.1667, 0.1667, 0.3746], ["C", 0.3333, 0.5, 0.3746], ["C", 0.5, 0.8333, 0.3746], ["C", 0.5, 0.3333, 0.3746], ["C", 0.6667, 0.6667, 0.3746], ["C", 0.8333, 0.0, 0.3746], ["C", 0.6667, 0.1667, 0.3746], ["C", 0.8333, 0.5, 0.3746], ["C", 0.0, 0.8333, 0.3746], ["C", 0.0, 0.3333, 0.3746], ["H", 0.1667, 0.6667, 0.3506], ["H", 0.3333, 0.0, 0.3506], ["H", 0.1667, 0.1667, 0.3506], ["H", 0.3333, 0.5, 0.3506], ["H", 0.5, 0.8333, 0.3506], ["H", 0.5, 0.3333, 0.3506], ["H", 0.6667, 0.6667, 0.3506], ["H", 0.8333, 0.0, 0.3506], ["H", 0.6667, 0.1667, 0.3506], ["H", 0.8333, 0.5, 0.3506], ["H", 0.0, 0.8333, 0.3506], ["H", 0.0, 0.3333, 0.3506], ["Si", 0.0069, 0.5106, 0.9995], ["Si", 0.1746, 0.8437, 0.999], ["Si", 0.0034, 0.0035, 0.0009], ["Si", 0.1646, 0.3347, 0.0001], ["Si", 0.3424, 0.6722, 0.9995], ["Si", 0.3361, 0.1692, 0.9996], ["Si", 0.5014, 0.5025, 0.9996], ["Si", 0.6741, 0.8346, 0.0013], ["Si", 0.504, 0.0049, 0.0008], ["Si", 0.6675, 0.3391, 0.9994], ["Si", 0.8407, 0.6719, 0.9995], ["Si", 0.832, 0.1668, 0.9994], ["C", 0.1754, 0.6754, 0.0133], ["C", 0.3375, 0.0055, 0.0144], ["C", 0.1697, 0.1701, 0.0139], ["C", 0.3338, 0.5013, 0.0134], ["C", 0.5067, 0.8372, 0.0143], ["C", 0.4998, 0.336, 0.0142], ["C", 0.6699, 0.6662, 0.0142], ["C", 0.8369, 0.0039, 0.0146], ["C", 0.6704, 0.1726, 0.014], ["C", 0.837, 0.5042, 0.0135], ["C", 0.0054, 0.8381, 0.0144], ["C", 0.9989, 0.3369, 0.0132], ["Si", 0.1685, 0.6686, 0.056], ["Si", 0.3336, 0.0008, 0.0565], ["Si", 0.1675, 0.1673, 0.0564], ["Si", 0.3333, 0.5001, 0.0562], ["Si", 0.501, 0.8338, 0.0565], ["Si", 0.4997, 0.3336, 0.0564], ["Si", 0.6673, 0.666, 0.0565], ["Si", 0.8338, 0.0007, 0.0567], ["Si", 0.6677, 0.168, 0.0563], ["Si", 0.8338, 0.5006, 0.0561], ["Si", 0.001, 0.834, 0.0564], ["Si", 0.9992, 0.3339, 0.0561], ["C", 0.1667, 0.5, 0.0705], ["C", 0.3333, 0.8333, 0.0705], ["C", 0.1667, 1.0, 0.0705], ["C", 0.3333, 0.3333, 0.0705], ["C", 0.5, 0.6667, 0.0705], ["C", 0.5, 0.1667, 0.0705], ["C", 0.6667, 0.5, 0.0705], ["C", 0.8333, 0.8333, 0.0705], ["C", 0.6667, 1.0, 0.0705], ["C", 0.8333, 0.3333, 0.0705], ["C", 0.0, 0.6667, 0.0705], ["C", 0.0, 0.1667, 0.0705], ["Si", 0.1667, 0.5, 0.113], ["Si", 0.3333, 0.8333, 0.113], ["Si", 0.1667, 1.0, 0.113], ["Si", 0.3333, 0.3333, 0.113], ["Si", 0.5, 0.6667, 0.113], ["Si", 0.5, 0.1667, 0.113], ["Si", 0.6667, 0.5, 0.113], ["Si", 0.8333, 0.8333, 0.113], ["Si", 0.6667, 1.0, 0.113], ["Si", 0.8333, 0.3333, 0.113], ["Si", 0.0, 0.6667, 0.113], ["Si", 0.0, 0.1667, 0.113], ["C", 0.1667, 0.6667, 0.1271], ["C", 0.3333, 0.0, 0.1271], ["C", 0.1667, 0.1667, 0.1271], ["C", 0.3333, 0.5, 0.1271], ["C", 0.5, 0.8333, 0.1271], ["C", 0.5, 0.3333, 0.1271], ["C", 0.6667, 0.6667, 0.1271], ["C", 0.8333, 0.0, 0.1271], ["C", 0.6667, 0.1667, 0.1271], ["C", 0.8333, 0.5, 0.1271], ["C", 0.0, 0.8333, 0.1271], ["C", 0.0, 0.3333, 0.1271], ["Si", 0.1667, 0.6667, 0.1694], ["Si", 0.3333, 0.0, 0.1694], ["Si", 0.1667, 0.1667, 0.1694], ["Si", 0.3333, 0.5, 0.1694], ["Si", 0.5, 0.8333, 0.1694], ["Si", 0.5, 0.3333, 0.1694], ["Si", 0.6667, 0.6667, 0.1694], ["Si", 0.8333, 0.0, 0.1694], ["Si", 0.6667, 0.1667, 0.1694], ["Si", 0.8333, 0.5, 0.1694], ["Si", 0.0, 0.8333, 0.1694], ["Si", 0.0, 0.3333, 0.1694], ["C", 1.0, 0.5, 0.1834], ["C", 0.1667, 0.8333, 0.1834], ["C", 0.0, 0.0, 0.1834], ["C", 0.1667, 0.3333, 0.1834], ["C", 0.3333, 0.6667, 0.1834], ["C", 0.3333, 0.1667, 0.1834], ["C", 0.5, 0.5, 0.1834], ["C", 0.6667, 0.8333, 0.1834], ["C", 0.5, 1.0, 0.1834], ["C", 0.6667, 0.3333, 0.1834], ["C", 0.8333, 0.6667, 0.1834], ["C", 0.8333, 0.1667, 0.1834], ["Si", 1.0, 0.5, 0.2259], ["Si", 0.1667, 0.8333, 0.2259], ["Si", 0.0, 0.0, 0.2259], ["Si", 0.1667, 0.3333, 0.2259], ["Si", 0.3333, 0.6667, 0.2259], ["Si", 0.3333, 0.1667, 0.2259], ["Si", 0.5, 0.5, 0.2259], ["Si", 0.6667, 0.8333, 0.2259], ["Si", 0.5, 1.0, 0.2259], ["Si", 0.6667, 0.3333, 0.2259], ["Si", 0.8333, 0.6667, 0.2259], ["Si", 0.8333, 0.1667, 0.2259], ["C", 0.1667, 0.6667, 0.2401], ["C", 0.3333, 0.0, 0.2401], ["C", 0.1667, 0.1667, 0.2401], ["C", 0.3333, 0.5, 0.2401], ["C", 0.5, 0.8333, 0.2401], ["C", 0.5, 0.3333, 0.2401], ["C", 0.6667, 0.6667, 0.2401], ["C", 0.8333, 0.0, 0.2401], ["C", 0.6667, 0.1667, 0.2401], ["C", 0.8333, 0.5, 0.2401], ["C", 0.0, 0.8333, 0.2401], ["C", 0.0, 0.3333, 0.2401], ["H", 0.1667, 0.6667, 0.2641], ["H", 0.3333, 0.0, 0.2641], ["H", 0.1667, 0.1667, 0.2641], ["H", 0.3333, 0.5, 0.2641], ["H", 0.5, 0.8333, 0.2641], ["H", 0.5, 0.3333, 0.2641], ["H", 0.6667, 0.6667, 0.2641], ["H", 0.8333, 0.0, 0.2641], ["H", 0.6667, 0.1667, 0.2641], ["H", 0.8333, 0.5, 0.2641], ["H", 0.0, 0.8333, 0.2641], ["H", 0.0, 0.3333, 0.2641], ["O", 0.9541, 0.2912, 0.9097], ["Al", 0.5522, 0.5303, 0.6889], ["Al", 0.6084, 0.6401, 0.881], ["Ta", 0.01, 0.1873, 0.9335], ["Al", 0.0212, 0.6373, 0.7459], ["O", 0.4965, 0.9964, 0.6524], ["O", 0.4394, 0.243, 0.8528], ["O", 0.7054, 0.7093, 0.9162], ["O", 0.4113, 0.7858, 0.8541], ["O", 0.3199, 0.9779, 0.8266], ["O", 0.1216, 0.3185, 0.6504], ["Al", 0.6362, 0.7198, 0.7464], ["O", 0.5733, 0.8913, 0.9196], ["O", 0.3185, 0.063, 0.8986], ["Ta", 0.121, 0.899, 0.8395], ["Al", 0.9994, 0.1314, 0.84], ["Al", 0.2145, 0.4139, 0.8406], ["O", 0.2842, 0.1031, 0.7164], ["O", 0.6758, 0.6912, 0.7071], ["Ta", 0.1433, 0.2369, 0.7851], ["O", 0.2038, 0.123, 0.8111], ["O", 0.6915, 0.8234, 0.9648], ["O", 0.9894, 0.6009, 0.705], ["O", 0.0273, 0.851, 0.9202], ["O", 0.0599, 0.0838, 0.7533], ["Al", 0.9797, 0.1588, 0.6693], ["O", 0.5191, 0.8488, 0.6971], ["O", 0.374, 0.676, 0.9632], ["O", 0.4776, 0.3276, 0.907], ["O", 0.2505, 0.8512, 0.7077], ["O", 0.166, 0.1659, 0.9174], ["Ta", 0.5986, 0.9377, 0.848], ["O", 0.6696, 0.1443, 0.7052], ["Al", 0.6749, 0.9856, 0.7157], ["O", 0.7124, 0.3442, 0.8695], ["O", 0.8341, 0.154, 0.7525], ["O", 0.34, 0.1726, 0.9617], ["O", 0.3215, 0.4354, 0.8077], ["O", 0.1643, 0.8083, 0.6523], ["O", 0.2041, 0.7083, 0.9107], ["Al", 0.8465, 0.9467, 0.8796], ["O", 0.0041, 0.9715, 0.8594], ["Ta", 0.3447, 0.7925, 0.6812], ["Al", 0.8214, 0.3457, 0.8994], ["Al", 0.6939, 0.4328, 0.7713], ["O", 0.6286, 0.5545, 0.7688], ["O", 0.8633, 0.6923, 0.9632], ["O", 0.8201, 0.1453, 0.9616], ["O", 0.1478, 0.3575, 0.7519], ["Al", 0.0008, 0.1949, 0.729], ["O", 0.9994, 0.005, 0.9639], ["O", 0.4444, 0.5955, 0.9005], ["Ta", 0.5228, 0.71, 0.9345], ["Al", 0.1405, 0.9235, 0.719], ["O", 0.9493, 0.3258, 0.7093], ["O", 0.6906, 0.8322, 0.652], ["O", 0.6613, 0.3109, 0.6524], ["Al", 0.0522, 0.4865, 0.6887], ["O", 0.1856, 0.2566, 0.8612], ["O", 0.6459, 0.9718, 0.8077], ["O", 0.5036, 0.5083, 0.6523], ["O", 0.2388, 0.5868, 0.7015], ["Al", 0.2836, 0.2247, 0.6887], ["Ta", 0.3984, 0.1564, 0.807], ["Al", 0.8294, 0.853, 0.6781], ["Al", 0.4442, 0.4819, 0.778], ["O", 0.0258, 0.543, 0.9637], ["O", 0.8731, 0.9915, 0.9174], ["O", 0.8452, 0.0177, 0.6996], ["O", 0.5568, 0.0703, 0.8628], ["O", 0.6485, 0.3452, 0.9635], ["O", 0.1684, 0.632, 0.7589], ["O", 0.822, 0.1638, 0.6507], ["Al", 0.7613, 0.9871, 0.7778], ["O", 0.6783, 0.8169, 0.8657], ["O", 0.9764, 0.007, 0.6507], ["O", 0.3622, 0.2923, 0.7696], ["O", 0.8654, 0.4706, 0.7584], ["O", 0.4977, 0.4972, 0.9622], ["O", 0.6224, 0.301, 0.7422], ["Al", 0.2029, 0.0158, 0.9327], ["O", 0.7925, 0.8335, 0.769], ["O", 0.6064, 0.3386, 0.806], ["O", 0.1737, 0.5185, 0.8611], ["O", 0.432, 0.597, 0.7512], ["Al", 0.9748, 0.9053, 0.7753], ["O", 0.6251, 0.8872, 0.7486], ["Al", 0.6445, 0.0598, 0.9391], ["O", 0.1348, 0.317, 0.9638], ["Al", 0.9968, 0.7113, 0.674], ["O", 0.0077, 0.8211, 0.8069], ["O", 0.1827, 0.8648, 0.9622], ["O", 0.0029, 0.5137, 0.6524], ["Al", 0.4296, 0.218, 0.7399], ["O", 0.0601, 0.295, 0.8172], ["Al", 0.6211, 0.3952, 0.8453], ["Al", 0.2529, 0.5547, 0.7416], ["O", 0.4122, 0.0889, 0.7702], ["O", 0.9464, 0.0509, 0.801], ["O", 0.3328, 0.6741, 0.6483], ["Al", 0.6584, 0.1572, 0.6664], ["O", 0.8405, 0.68, 0.6529], ["O", 0.8985, 0.5271, 0.9107], ["O", 0.9913, 0.8552, 0.6939], ["O", 0.5089, 0.0103, 0.9651], ["Al", 0.7872, 0.2859, 0.7339], ["Al", 0.2392, 0.6917, 0.8719], ["Al", 0.8613, 0.8346, 0.94], ["O", 0.1145, 0.2068, 0.6983], ["Al", 0.499, 0.3414, 0.9458], ["O", 0.6587, 0.1948, 0.9153], ["Al", 0.3028, 0.2246, 0.886], ["Al", 0.5251, 0.1846, 0.887], ["O", 0.441, 0.3678, 0.7074], ["Ta", 0.0431, 0.6764, 0.9318], ["O", 0.6254, 0.5528, 0.8511], ["O", 0.0431, 0.8167, 0.7505], ["O", 0.3144, 0.1755, 0.6534], ["O", 0.1138, 0.7494, 0.8591], ["O", 0.836, 0.0829, 0.8591]]}, "structure_after_r2scan": {"lattice_angstrom": [[9.228, 5.328, 0.0], [-9.228, 5.328, 0.0], [0.0, 0.0, 44.582]], "sites_fractional": [["Si", 0.9989, 0.5005, 0.6151], ["Si", 0.1656, 0.829, 0.6149], ["Si", 0.9964, 0.0005, 0.6138], ["Si", 0.1576, 0.3313, 0.6148], ["Si", 0.3314, 0.6643, 0.6123], ["Si", 0.3279, 0.1679, 0.6168], ["Si", 0.4988, 0.4999, 0.6158], ["Si", 0.6697, 0.8317, 0.616], ["Si", 0.4948, 0.995, 0.6144], ["Si", 0.6629, 0.3303, 0.6159], ["Si", 0.8303, 0.6664, 0.6152], ["Si", 0.8297, 0.1649, 0.6127], ["C", 0.1642, 0.6645, 0.5996], ["C", 0.33, 0.9996, 0.6021], ["C", 0.1636, 0.1667, 0.6008], ["C", 0.33, 0.4959, 0.6012], ["C", 0.5013, 0.8323, 0.6009], ["C", 0.4975, 0.332, 0.6019], ["C", 0.6649, 0.6647, 0.6008], ["C", 0.8308, 0.9994, 0.5996], ["C", 0.6618, 0.1635, 0.6007], ["C", 0.8305, 0.4991, 0.602], ["C", 0.9991, 0.8328, 0.6015], ["C", 0.9945, 0.3338, 0.5999], ["Si", 0.1657, 0.666, 0.5579], ["Si", 0.3325, 0.0, 0.5588], ["Si", 0.1664, 0.1668, 0.5585], ["Si", 0.3327, 0.4985, 0.5585], ["Si", 0.5012, 0.8336, 0.5584], ["Si", 0.4995, 0.3331, 0.559], ["Si", 0.6664, 0.6662, 0.5585], ["Si", 0.8326, 0.9997, 0.5579], ["Si", 0.6655, 0.1659, 0.5582], ["Si", 0.8325, 0.4997, 0.5588], ["Si", 1.0, 0.8333, 0.5586], ["Si", 0.9991, 0.3338, 0.5579], ["C", 0.1667, 0.5, 0.5442], ["C", 0.3333, 0.8333, 0.5442], ["C", 0.1667, 1.0, 0.5442], ["C", 0.3333, 0.3333, 0.5442], ["C", 0.5, 0.6667, 0.5442], ["C", 0.5, 0.1667, 0.5442], ["C", 0.6667, 0.5, 0.5442], ["C", 0.8333, 0.8333, 0.5442], ["C", 0.6667, 1.0, 0.5442], ["C", 0.8333, 0.3333, 0.5442], ["C", 0.0, 0.6667, 0.5442], ["C", 0.0, 0.1667, 0.5442], ["Si", 0.1667, 0.5, 0.5017], ["Si", 0.3333, 0.8333, 0.5017], ["Si", 0.1667, 1.0, 0.5017], ["Si", 0.3333, 0.3333, 0.5017], ["Si", 0.5, 0.6667, 0.5017], ["Si", 0.5, 0.1667, 0.5017], ["Si", 0.6667, 0.5, 0.5017], ["Si", 0.8333, 0.8333, 0.5017], ["Si", 0.6667, 1.0, 0.5017], ["Si", 0.8333, 0.3333, 0.5017], ["Si", 0.0, 0.6667, 0.5017], ["Si", 0.0, 0.1667, 0.5017], ["C", 0.1667, 0.6667, 0.4876], ["C", 0.3333, 0.0, 0.4876], ["C", 0.1667, 0.1667, 0.4876], ["C", 0.3333, 0.5, 0.4876], ["C", 0.5, 0.8333, 0.4876], ["C", 0.5, 0.3333, 0.4876], ["C", 0.6667, 0.6667, 0.4876], ["C", 0.8333, 0.0, 0.4876], ["C", 0.6667, 0.1667, 0.4876], ["C", 0.8333, 0.5, 0.4876], ["C", 0.0, 0.8333, 0.4876], ["C", 0.0, 0.3333, 0.4876], ["Si", 0.1667, 0.6667, 0.4452], ["Si", 0.3333, 0.0, 0.4452], ["Si", 0.1667, 0.1667, 0.4452], ["Si", 0.3333, 0.5, 0.4452], ["Si", 0.5, 0.8333, 0.4452], ["Si", 0.5, 0.3333, 0.4452], ["Si", 0.6667, 0.6667, 0.4452], ["Si", 0.8333, 0.0, 0.4452], ["Si", 0.6667, 0.1667, 0.4452], ["Si", 0.8333, 0.5, 0.4452], ["Si", 0.0, 0.8333, 0.4452], ["Si", 0.0, 0.3333, 0.4452], ["C", 1.0, 0.5, 0.4313], ["C", 0.1667, 0.8333, 0.4313], ["C", 0.0, 0.0, 0.4313], ["C", 0.1667, 0.3333, 0.4313], ["C", 0.3333, 0.6667, 0.4313], ["C", 0.3333, 0.1667, 0.4313], ["C", 0.5, 0.5, 0.4313], ["C", 0.6667, 0.8333, 0.4313], ["C", 0.5, 1.0, 0.4313], ["C", 0.6667, 0.3333, 0.4313], ["C", 0.8333, 0.6667, 0.4313], ["C", 0.8333, 0.1667, 0.4313], ["Si", 1.0, 0.5, 0.3888], ["Si", 0.1667, 0.8333, 0.3888], ["Si", 0.0, 0.0, 0.3888], ["Si", 0.1667, 0.3333, 0.3888], ["Si", 0.3333, 0.6667, 0.3888], ["Si", 0.3333, 0.1667, 0.3888], ["Si", 0.5, 0.5, 0.3888], ["Si", 0.6667, 0.8333, 0.3888], ["Si", 0.5, 1.0, 0.3888], ["Si", 0.6667, 0.3333, 0.3888], ["Si", 0.8333, 0.6667, 0.3888], ["Si", 0.8333, 0.1667, 0.3888], ["C", 0.1667, 0.6667, 0.3746], ["C", 0.3333, 0.0, 0.3746], ["C", 0.1667, 0.1667, 0.3746], ["C", 0.3333, 0.5, 0.3746], ["C", 0.5, 0.8333, 0.3746], ["C", 0.5, 0.3333, 0.3746], ["C", 0.6667, 0.6667, 0.3746], ["C", 0.8333, 0.0, 0.3746], ["C", 0.6667, 0.1667, 0.3746], ["C", 0.8333, 0.5, 0.3746], ["C", 0.0, 0.8333, 0.3746], ["C", 0.0, 0.3333, 0.3746], ["H", 0.1667, 0.6667, 0.3506], ["H", 0.3333, 0.0, 0.3506], ["H", 0.1667, 0.1667, 0.3506], ["H", 0.3333, 0.5, 0.3506], ["H", 0.5, 0.8333, 0.3506], ["H", 0.5, 0.3333, 0.3506], ["H", 0.6667, 0.6667, 0.3506], ["H", 0.8333, 0.0, 0.3506], ["H", 0.6667, 0.1667, 0.3506], ["H", 0.8333, 0.5, 0.3506], ["H", 0.0, 0.8333, 0.3506], ["H", 0.0, 0.3333, 0.3506], ["Si", 0.0054, 0.507, 0.9996], ["Si", 0.1729, 0.8403, 0.9991], ["Si", 0.0017, 0.0004, 0.001], ["Si", 0.1634, 0.3315, 0.0], ["Si", 0.3404, 0.669, 0.9997], ["Si", 0.3345, 0.166, 0.9996], ["Si", 0.5, 0.4993, 0.9997], ["Si", 0.6724, 0.8315, 0.0013], ["Si", 0.5024, 0.0017, 0.0006], ["Si", 0.6664, 0.3361, 0.9992], ["Si", 0.8395, 0.6686, 0.9996], ["Si", 0.8305, 0.1633, 0.9995], ["C", 0.1738, 0.6723, 0.0132], ["C", 0.3363, 0.0025, 0.0142], ["C", 0.1685, 0.1673, 0.0138], ["C", 0.3324, 0.4985, 0.0134], ["C", 0.5053, 0.8348, 0.0141], ["C", 0.4989, 0.3334, 0.014], ["C", 0.6687, 0.6637, 0.0141], ["C", 0.8355, 0.0009, 0.0145], ["C", 0.669, 0.1698, 0.0137], ["C", 0.8358, 0.5011, 0.0134], ["C", 0.004, 0.8354, 0.0143], ["C", 0.998, 0.3341, 0.013], ["Si", 0.1683, 0.6682, 0.056], ["Si", 0.3335, 0.0004, 0.0564], ["Si", 0.1673, 0.1667, 0.0564], ["Si", 0.3329, 0.4994, 0.0561], ["Si", 0.5008, 0.8334, 0.0564], ["Si", 0.4994, 0.3331, 0.0563], ["Si", 0.6669, 0.6655, 0.0564], ["Si", 0.8334, 0.0001, 0.0567], ["Si", 0.6675, 0.1676, 0.0562], ["Si", 0.8335, 0.5, 0.056], ["Si", 0.0008, 0.8336, 0.0564], ["Si", 0.9989, 0.3333, 0.056], ["C", 0.1667, 0.5, 0.0705], ["C", 0.3333, 0.8333, 0.0705], ["C", 0.1667, 1.0, 0.0705], ["C", 0.3333, 0.3333, 0.0705], ["C", 0.5, 0.6667, 0.0705], ["C", 0.5, 0.1667, 0.0705], ["C", 0.6667, 0.5, 0.0705], ["C", 0.8333, 0.8333, 0.0705], ["C", 0.6667, 1.0, 0.0705], ["C", 0.8333, 0.3333, 0.0705], ["C", 0.0, 0.6667, 0.0705], ["C", 0.0, 0.1667, 0.0705], ["Si", 0.1667, 0.5, 0.113], ["Si", 0.3333, 0.8333, 0.113], ["Si", 0.1667, 1.0, 0.113], ["Si", 0.3333, 0.3333, 0.113], ["Si", 0.5, 0.6667, 0.113], ["Si", 0.5, 0.1667, 0.113], ["Si", 0.6667, 0.5, 0.113], ["Si", 0.8333, 0.8333, 0.113], ["Si", 0.6667, 1.0, 0.113], ["Si", 0.8333, 0.3333, 0.113], ["Si", 0.0, 0.6667, 0.113], ["Si", 0.0, 0.1667, 0.113], ["C", 0.1667, 0.6667, 0.1271], ["C", 0.3333, 0.0, 0.1271], ["C", 0.1667, 0.1667, 0.1271], ["C", 0.3333, 0.5, 0.1271], ["C", 0.5, 0.8333, 0.1271], ["C", 0.5, 0.3333, 0.1271], ["C", 0.6667, 0.6667, 0.1271], ["C", 0.8333, 0.0, 0.1271], ["C", 0.6667, 0.1667, 0.1271], ["C", 0.8333, 0.5, 0.1271], ["C", 0.0, 0.8333, 0.1271], ["C", 0.0, 0.3333, 0.1271], ["Si", 0.1667, 0.6667, 0.1694], ["Si", 0.3333, 0.0, 0.1694], ["Si", 0.1667, 0.1667, 0.1694], ["Si", 0.3333, 0.5, 0.1694], ["Si", 0.5, 0.8333, 0.1694], ["Si", 0.5, 0.3333, 0.1694], ["Si", 0.6667, 0.6667, 0.1694], ["Si", 0.8333, 0.0, 0.1694], ["Si", 0.6667, 0.1667, 0.1694], ["Si", 0.8333, 0.5, 0.1694], ["Si", 0.0, 0.8333, 0.1694], ["Si", 0.0, 0.3333, 0.1694], ["C", 1.0, 0.5, 0.1834], ["C", 0.1667, 0.8333, 0.1834], ["C", 0.0, 0.0, 0.1834], ["C", 0.1667, 0.3333, 0.1834], ["C", 0.3333, 0.6667, 0.1834], ["C", 0.3333, 0.1667, 0.1834], ["C", 0.5, 0.5, 0.1834], ["C", 0.6667, 0.8333, 0.1834], ["C", 0.5, 1.0, 0.1834], ["C", 0.6667, 0.3333, 0.1834], ["C", 0.8333, 0.6667, 0.1834], ["C", 0.8333, 0.1667, 0.1834], ["Si", 1.0, 0.5, 0.2259], ["Si", 0.1667, 0.8333, 0.2259], ["Si", 0.0, 0.0, 0.2259], ["Si", 0.1667, 0.3333, 0.2259], ["Si", 0.3333, 0.6667, 0.2259], ["Si", 0.3333, 0.1667, 0.2259], ["Si", 0.5, 0.5, 0.2259], ["Si", 0.6667, 0.8333, 0.2259], ["Si", 0.5, 1.0, 0.2259], ["Si", 0.6667, 0.3333, 0.2259], ["Si", 0.8333, 0.6667, 0.2259], ["Si", 0.8333, 0.1667, 0.2259], ["C", 0.1667, 0.6667, 0.2401], ["C", 0.3333, 0.0, 0.2401], ["C", 0.1667, 0.1667, 0.2401], ["C", 0.3333, 0.5, 0.2401], ["C", 0.5, 0.8333, 0.2401], ["C", 0.5, 0.3333, 0.2401], ["C", 0.6667, 0.6667, 0.2401], ["C", 0.8333, 0.0, 0.2401], ["C", 0.6667, 0.1667, 0.2401], ["C", 0.8333, 0.5, 0.2401], ["C", 0.0, 0.8333, 0.2401], ["C", 0.0, 0.3333, 0.2401], ["H", 0.1667, 0.6667, 0.2641], ["H", 0.3333, 0.0, 0.2641], ["H", 0.1667, 0.1667, 0.2641], ["H", 0.3333, 0.5, 0.2641], ["H", 0.5, 0.8333, 0.2641], ["H", 0.5, 0.3333, 0.2641], ["H", 0.6667, 0.6667, 0.2641], ["H", 0.8333, 0.0, 0.2641], ["H", 0.6667, 0.1667, 0.2641], ["H", 0.8333, 0.5, 0.2641], ["H", 0.0, 0.8333, 0.2641], ["H", 0.0, 0.3333, 0.2641], ["O", 0.9508, 0.2801, 0.9095], ["Al", 0.5563, 0.5252, 0.6884], ["Al", 0.6071, 0.6313, 0.8817], ["Ta", 0.0078, 0.1787, 0.934], ["Al", 0.0259, 0.6318, 0.7456], ["O", 0.4986, 0.9955, 0.6524], ["O", 0.4393, 0.2313, 0.8524], ["O", 0.7025, 0.6989, 0.9167], ["O", 0.4118, 0.7759, 0.8543], ["O", 0.3212, 0.9675, 0.8254], ["O", 0.1207, 0.3185, 0.6505], ["Al", 0.6398, 0.7132, 0.746], ["O", 0.5705, 0.8823, 0.9194], ["O", 0.3159, 0.0534, 0.8983], ["Ta", 0.1245, 0.8918, 0.8392], ["Al", 0.002, 0.1249, 0.8397], ["Al", 0.2179, 0.4071, 0.8402], ["O", 0.2877, 0.0979, 0.716], ["O", 0.6784, 0.6847, 0.7069], ["Ta", 0.1465, 0.2293, 0.7846], ["O", 0.2082, 0.1148, 0.8099], ["O", 0.6898, 0.8189, 0.9645], ["O", 0.9929, 0.5958, 0.7048], ["O", 0.0236, 0.8432, 0.9198], ["O", 0.0628, 0.0757, 0.7527], ["Al", 0.9817, 0.1573, 0.6693], ["O", 0.523, 0.847, 0.6968], ["O", 0.3705, 0.6711, 0.9633], ["O", 0.4752, 0.3187, 0.9069], ["O", 0.2523, 0.8467, 0.7075], ["O", 0.1625, 0.1568, 0.9169], ["Ta", 0.5994, 0.9275, 0.8481], ["O", 0.673, 0.1404, 0.7052], ["Al", 0.6791, 0.9818, 0.7156], ["O", 0.7106, 0.3343, 0.8697], ["O", 0.837, 0.147, 0.752], ["O", 0.3379, 0.1684, 0.9616], ["O", 0.3251, 0.4281, 0.8072], ["O", 0.1651, 0.808, 0.652], ["O", 0.2005, 0.7006, 0.9105], ["Al", 0.8492, 0.9387, 0.8793], ["O", 0.0074, 0.966, 0.8589], ["Ta", 0.3479, 0.7896, 0.6813], ["Al", 0.8184, 0.336, 0.8998], ["Al", 0.6986, 0.4274, 0.7712], ["O", 0.6323, 0.5486, 0.7685], ["O", 0.8622, 0.6871, 0.9631], ["O", 0.8181, 0.138, 0.9616], ["O", 0.1511, 0.35, 0.7515], ["Al", 0.0032, 0.1869, 0.7285], ["O", 0.9964, 0.9999, 0.9638], ["O", 0.4427, 0.5882, 0.9007], ["Ta", 0.5189, 0.701, 0.9351], ["Al", 0.142, 0.9188, 0.7189], ["O", 0.9534, 0.3205, 0.7088], ["O", 0.6939, 0.831, 0.6517], ["O", 0.6627, 0.3096, 0.6524], ["Al", 0.0554, 0.4811, 0.6879], ["O", 0.1897, 0.25, 0.8607], ["O", 0.6474, 0.9602, 0.8077], ["O", 0.504, 0.5059, 0.6522], ["O", 0.2413, 0.5805, 0.7012], ["Al", 0.2872, 0.2194, 0.6884], ["Ta", 0.4029, 0.1472, 0.8061], ["Al", 0.8354, 0.8506, 0.6769], ["Al", 0.4479, 0.4752, 0.7776], ["O", 0.0237, 0.5372, 0.9636], ["O", 0.8698, 0.9828, 0.9171], ["O", 0.8495, 0.015, 0.6994], ["O", 0.5581, 0.061, 0.8626], ["O", 0.647, 0.3412, 0.9633], ["O", 0.1719, 0.6253, 0.7586], ["O", 0.8229, 0.1619, 0.6508], ["Al", 0.7628, 0.9789, 0.7775], ["O", 0.6801, 0.8078, 0.8657], ["O", 0.9788, 0.0058, 0.6505], ["O", 0.3666, 0.2868, 0.7687], ["O", 0.8698, 0.4647, 0.7579], ["O", 0.4957, 0.4929, 0.9621], ["O", 0.6268, 0.296, 0.7421], ["Al", 0.2001, 0.0074, 0.9328], ["O", 0.7957, 0.8273, 0.7688], ["O", 0.61, 0.3321, 0.8059], ["O", 0.1738, 0.5096, 0.8605], ["O", 0.4348, 0.5902, 0.7508], ["Al", 0.9777, 0.8988, 0.7754], ["O", 0.628, 0.8803, 0.748], ["Al", 0.6423, 0.0501, 0.9393], ["O", 0.1339, 0.3114, 0.9636], ["Al", 0.9983, 0.7045, 0.6735], ["O", 0.009, 0.8133, 0.807], ["O", 0.18, 0.8595, 0.962], ["O", 0.0039, 0.5161, 0.6523], ["Al", 0.4345, 0.2136, 0.7391], ["O", 0.0644, 0.2881, 0.8169], ["Al", 0.6193, 0.3855, 0.8455], ["Al", 0.2558, 0.5479, 0.7412], ["O", 0.4158, 0.0821, 0.7693], ["O", 0.9509, 0.0451, 0.8005], ["O", 0.332, 0.6712, 0.6484], ["Al", 0.66, 0.156, 0.6664], ["O", 0.8425, 0.6799, 0.6528], ["O", 0.8967, 0.5185, 0.9104], ["O", 0.9934, 0.8496, 0.6937], ["O", 0.5066, 0.0051, 0.9648], ["Al", 0.7922, 0.2815, 0.7337], ["Al", 0.2389, 0.6819, 0.872], ["Al", 0.8575, 0.8276, 0.9403], ["O", 0.1183, 0.2017, 0.6979], ["Al", 0.4967, 0.3358, 0.9458], ["O", 0.6564, 0.1848, 0.9153], ["Al", 0.3015, 0.2152, 0.8863], ["Al", 0.524, 0.1744, 0.8869], ["O", 0.447, 0.3618, 0.7067], ["Ta", 0.0392, 0.6687, 0.9319], ["O", 0.6197, 0.541, 0.8518], ["O", 0.0467, 0.8108, 0.7504], ["O", 0.3162, 0.1732, 0.653], ["O", 0.1152, 0.7398, 0.8582], ["O", 0.8378, 0.0739, 0.8586]]}, "definitions": "The barrier for holes is the channel's valence edge less the insulator's, and that for electrons is the insulator's conduction edge less the channel's. By our own rule, the glass's valence edge passes over one filled level for every 20 anions, which in oxides usually puts it 0.2 to 0.7 eV under the highest, and with nitrogen can put it further. Its conduction edge passes over up to as many empty levels that are spread over fewer than ten atoms.", "run_times": ["r²SCAN and HSE06 on the channel's crystal (8 atoms): 8 s on 16 vCPUs (Intel Xeon).", "melt, quench and vibrations of the glass with PET-MAD, 6 runs (119 atoms): 1,177 to 2,408 s each on 4 vCPUs (AMD EPYC, Intel Xeon).", "r²SCAN relaxation of the glass in the DFT code, 6 runs (119 atoms): 113 to 443 s each on 16 vCPUs (AMD EPYC, Intel Xeon).", "levels of the glass in the DFT code, once with HSE06 and twice with dielectric-dependent PBE0, 6 runs (119 atoms): 193 to 352 s each on 16 vCPUs (AMD EPYC, Intel Xeon).", "melt and quench of the insulator on the channel with PET-MAD, 10 runs (288 atoms): 744 to 1,725 s each on 16 vCPUs (AMD EPYC, Intel Xeon).", "r²SCAN relaxation of the stack in the DFT code, 10 runs (384 atoms): 143 to 605 s each on 16 vCPUs (AMD EPYC, Intel Xeon)."]}